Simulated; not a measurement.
{"formula": "Ba2ZnGa", "space_group": "R3m", "property": "Bader charges", "method": {"name": "r²SCAN+rVV10, with Bader's analysis of the density", "program": "our DFT code", "known_error": "In our tests on over 100 crystals, our DFT code's and VASP's mean charges of an element differed by 0.01 e in the median, and by about 0.3 e at most, in perchlorates, where our DFT code's match a calculation with all the electrons."}, "notes": ["A Bader charge is not an oxidation state: in a salt it's usually smaller, and in an alloy it also counts how the atoms share the space.", "Our own script averages the atoms' charges, and gives any maximum of the density on a bond between two like atoms of a non-metal or metalloid to those atoms.", "Electrons between the atoms, as in an electride, count as an atom's unless the density has a maximum there."], "caution": "The crystal's structure or ground state is in some doubt; see the notes after the results.", "values": {"mean_charges_e": {"Ba": 0.87, "Zn": -0.54, "Ga": -1.02}, "mean_basin_volumes_Å3": {"Ba": 45.5, "Zn": 25.3, "Ga": 31.9}, "electrons_outside_the_atoms_per_formula_unit": 0.18}, "structure": {"cell": {"a": 4.544, "c": 25.973}, "sites": [["Ba", "3a", 0, 0, 0], ["Ba", "3a", 0, 0, 0.1712], ["Zn", "3a", 0, 0, 0.4192], ["Ga", "3a", 0, 0, 0.7528]], "relaxed_in": "r²SCAN+rVV10", "starting_structure": "a calculated one from the Alexandria database"}, "ground_state": {"method": "r²SCAN+rVV10", "program": "our DFT code", "energy_above_hull_meV_per_atom": 21, "magnetic_order": "ferromagnetic", "kind_of_order_is_decided_in_this_method": false}, "notes_on_the_results": {"notes": ["The density has maxima away from the nuclei, whose 0.18 electrons per formula unit belong to no atom.", "The basins leave out 4% of the cell, where the density is under 0.001 electrons per bohr³ or belongs to no atom.", "The remaining notes are on the crystal's structure and ground state.", "Another structure of this formula, one from Alexandria in space group P2_1/m, lies 15 meV per atom below the crystal.", "The magnetic order is undecided, since a rougher run with opposed spins, which are slight within the atomic spheres, ended near or below parallel spins and wasn't followed up. DFT often gives a metal weak moments that the real one lacks, so this one's may not be real."]}, "run_times": {"this_property": ["Our DFT code, r²SCAN+rVV10 single point with Bader charges, 2 runs (4 atoms, 1,350 k-points, spin-polarised): 57 s to 2.1 min each on 16 vCPUs (AMD EPYC)."]}}